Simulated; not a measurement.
{"formula": "Cs4B9Se9", "space_group": "P-1", "property": "orbital make-up of the electronic states", "method": {"name": "r²SCAN+rVV10, with Löwdin's projections of the states", "program": "our DFT code", "known_error": "In our tests on 61 crystals, our DFT code and VASP agreed within 0.05 eV on a centre and 1 point on a share nine times in ten, but another choice of orbitals often changes a share by 10 to 60% of itself, and typically moves a centre by 0.1 eV, or by 0.3 for an early metal's d and 0.7 for a metal's p."}, "notes": ["Our DFT code projects the states on free atoms' orbitals, made orthogonal by Löwdin's method, and our own script averages over energy, so counts and shares are approximate.", "A shell's centre is the mean energy of the middle 80% of its filled states, over all its element's atoms, and its marks are the means around their 10% and 90% points. Its count includes its share of the bonds, so a formally empty shell has one too.", "Energies are from the valence-band top, and states are counted down to −17 eV. A shell may have gaps between its marks, so its centre is a mean and needn't be a level. Weight in a distant band can pull a mark far out, and the centre too.", "The shares of the highest filled and the lowest empty state are means over any states that are degenerate with them. Those within 0.3 eV can differ, since a flatter band nearby can outweigh that state.", "The rest of the states lies in shells that aren't named, such as most elements' outer s, or in no orbital, as between the atoms. At the lowest empty state it is so large that the named shells are a poor description. Most metals' empty p shells aren't projected on, so their neighbours' counts and shares take in part of that weight.", "The empty d shell of Cs isn't projected on, so the other atoms' shares take in part of that weight.", "These states are calculated without spin–orbit coupling, which would split Cs 5p and Se 4p.", "The remaining notes are on the crystal's structure and ground state.", "The gap in r²SCAN+rVV10 is typically 20 to 30% too narrow, by our tests."], "structure": {"cell": {"a": 10.652, "b": 10.712, "c": 11.031, "alpha": 103.53, "beta": 91.33, "gamma": 109.39}, "sites": [["Cs", "2i", 0.0048, 0.1423, 0.3741], ["Cs", "2i", 0.3686, 0.1123, 0.134], ["Cs", "2i", 0.3741, 0.7458, 0.5263], ["Cs", "2i", 0.3821, 0.3289, 0.7426], ["B", "2i", 0.025, 0.3822, 0.8787], ["B", "2i", 0.0311, 0.658, 0.9803], ["B", "2i", 0.0374, 0.4902, 0.1449], ["B", "2i", 0.1311, 0.5591, 0.9186], ["B", "2i", 0.1354, 0.4539, 0.022], ["B", "2i", 0.1374, 0.6233, 0.0832], ["B", "2i", 0.181, 0.857, 0.3066], ["B", "2i", 0.2367, 0.8307, 0.8552], ["B", "2i", 0.253, 0.423, 0.2589], ["Se", "2i", 0.0175, 0.2289, 0.7297], ["Se", "2i", 0.0823, 0.8419, 0.9464], ["Se", "2i", 0.0974, 0.4744, 0.311], ["Se", "2i", 0.2637, 0.0131, 0.4434], ["Se", "2i", 0.2775, 0.6578, 0.8283], ["Se", "2i", 0.2896, 0.4067, 0.0801], ["Se", "2i", 0.2895, 0.7749, 0.1938], ["Se", "2i", 0.3424, 0.9815, 0.796], ["Se", "2i", 0.3662, 0.3969, 0.3789]], "relaxed_in": "r²SCAN+rVV10", "starting_structure": "a measured one from the Crystallography Open Database"}, "values": {"filled_shells": {"Cs 5p": {"electrons_per_atom": 6.0, "centre_eV": -7.98, "lower_mark_eV": -8.6, "upper_mark_eV": -7.6}, "B 2p": {"electrons_per_atom": 2.4, "centre_eV": null, "lower_mark_eV": null, "upper_mark_eV": -1.9}, "Se 4p": {"electrons_per_atom": 4.5, "centre_eV": -2.19, "lower_mark_eV": -5.7, "upper_mark_eV": -0.4}}, "shares_within_0.3_eV_of_the_valence_band_top_percent": {"Se 4p": 94, "B 2p": 2, "the rest": 4}, "shares_within_0.3_eV_of_the_conduction_band_bottom_percent": {"B 2p": 38, "Se 4p": 33, "the rest": 29}, "shares_of_the_highest_filled_state_percent": {"Se 4p": 97, "B 2p": 1, "the rest": 2}, "shares_of_the_lowest_empty_state_percent": {"Se 4p": 36, "B 2p": 14, "the rest": 50}}, "ground_state": {"method": "r²SCAN+rVV10", "program": "our DFT code", "energy_above_hull_meV_per_atom": 0, "magnetic_order": "none"}, "notes_on_the_results": {"notes": ["Part of B 2p lies far down, among the s bands, which pull its lower mark down to −13.1 eV, and can pull its centre too, which comes out at −5.71 eV, so neither is given as a value.", "The highest energy at which Cs 5p holds most of the states is −7.60 eV, and the next band begins 0.10 eV above that."]}, "run_times": {"this_property": ["Our DFT code, r²SCAN+rVV10 single point with density of states (44 atoms, 3×3×3 k-mesh, 6×6×6 k-mesh for the density of states): 6.8 min on 16 vCPUs (AMD EPYC)."]}}